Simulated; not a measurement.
{"formula": "PbCo2SbO6", "space_group": "R3", "property": "band gap", "method": {"name": "HSE06, without phonons or spin–orbit coupling, but for the values that name the coupling", "program": "dft", "known_error": "In our tests on 44 magnetic insulators of 3d metals, HSE06 missed the measured gap, mostly an edge of absorption, by 0.7 eV on average, and was usually too wide."}, "notes": ["Whether the gap is direct is judged in the zone of the magnetic cell, which is 4 times as large as the crystal's primitive cell and folds its bands.", "Excitations within a partly filled d shell can absorb light far below this gap.", "That is with the moments along c, and is only an estimate, since a magnet's band edges may be other states in the two methods.", "The remaining notes are on the crystal's structure and ground state.", "r²SCAN+U can choose the wrong magnetic order, or give one to a crystal that really has none."], "values": {"band_gap_eV": 3.57, "gap_type": "indirect, but nearly direct", "least_direct_gap_eV": 3.6, "band_gap_with_spin_orbit_eV": 3.48, "sizes_of_the_largest_moments_within_atomic_spheres_μB": {"Co": 2.58}}, "structure": {"cell": {"a": 5.177, "c": 17.758}, "sites": [["Pb", "3a", 0, 0, 0], ["Co", "3a", 0, 0, 0.1741], ["Co", "3a", 0, 0, 0.8242], ["Sb", "3a", 0, 0, 0.5064], ["O", "9b", 0.006, 0.6798, 0.2292], ["O", "9b", 0.0126, 0.3689, 0.7798]], "relaxed_in": "r²SCAN+U (U = 2.3 eV on Co)", "starting_structure": "a calculated one from the Alexandria database"}, "ground_state": {"method": "r²SCAN+U", "program": "dft", "energy_above_hull_meV_per_atom": 64, "band_gap_eV": 2.62, "band_gap_with_spin_orbit_eV": 2.53, "magnetic_order": "antiferromagnetic"}, "notes_on_the_results": {"notes": ["The gap with spin–orbit coupling is HSE06's, less the 0.09 eV that the coupling takes from the gap in r²SCAN+U on this structure."]}, "run_times": {"this_property": ["HSE06 single point with band energies (40 atoms, 18 k-points, bands at 7 k-points, spin-polarised): 4.7 min on 32 vCPUs (Intel Xeon)."]}}